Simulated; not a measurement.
{"formula": "CaNi2(PO4)2", "space_group": "R-3", "property": "refractive index and optical absorption", "method": {"name": "r²SCAN+U by independent particles, moved to HSE06's gap, without excitons, local fields, phonons or spin–orbit coupling", "program": "dft", "known_error": "We have no test on magnets, and in our tests on 54 other crystals with direct gaps over 1.2 eV, it missed the refractive index measured below the gap by 3% on average."}, "notes": ["In a magnet one shift for all transitions is crude, and those within an ion's own shell, which colour many such crystals, are missing.", "The onsets share the error of HSE06's gap. In our tests on 44 magnetic insulators of 3d metals, HSE06 missed the measured gap, mostly an edge of absorption, by 0.7 eV on average, and was usually too wide.", "Coordinates of k are in the reciprocal axes of the conventional cell.", "The remaining notes are on the crystal's structure and ground state.", "In our tests on oxides of divalent Mn or Ni, the gap in r²SCAN with a U was mostly too narrow, by up to 1.8 eV.", "r²SCAN+U can choose the wrong magnetic order, or give one to a crystal that really has none."], "caution": "The crystal's structure or ground state is in some doubt; see the notes after the results.", "values": {"refractive_index_at_long_wavelengths": 1.77, "electronic_permittivity": 3.12, "refractive_index_at_589_nm": 1.79, "birefringence_at_long_wavelengths": 0.001, "birefringence_at_589_nm": 0.001, "abbe_number": 55, "onset_of_direct_absorption_at_1_per_μm_eV": 5.62, "onset_above_band_gap_eV": 0.0, "onset_of_direct_absorption_at_10_per_μm_eV": 5.71, "direct_absorption_at_589_nm_per_μm": 0, "efficiency_of_an_ideal_solar_cell_0.5_μm_thick_by_direct_absorption_percent": 0.0}, "structure": {"cell": {"a": 4.758, "c": 21.163}, "sites": [["Ca", "3a", 0, 0, 0], ["Ni", "6c", 0, 0, 0.1711], ["P", "6c", 0, 0, 0.4179], ["O", "6c", 0, 0, 0.3469], ["O", "18f", 0.0155, 0.3664, 0.2245]], "relaxed_in": "r²SCAN+U (U = 2.4 eV on Ni)", "starting_structure": "a calculated one from the Open Quantum Materials Database"}, "ground_state": {"method": "r²SCAN+U", "program": "dft", "energy_above_hull_meV_per_atom": 42, "magnetic_order": "antiferromagnetic"}, "notes_on_the_results": {"notes": ["Every transition is moved up by 1.29 eV, which makes the least direct gap 5.62 eV, as in HSE06. That is also its band gap.", "The transition across r²SCAN+U's least direct gap, at a point near k = (0.61, −0.33, 0.2), is weak: its Kane energy 2|p|²/m is 0.12 eV, as a mean over polarisations (0.16 across c and 0.04 along c). No transition at that point up to 3.0 eV higher has a mean Kane energy of 1 eV. But absorption is strong just above that gap, so the transition across the least direct gap doesn't describe the edge.", "Up to 13 eV, the mean ε₂, smoothed by 0.1 eV, has 5 peaks, of which the lowest in energy and the most prominent are 1.4 at 6.1 eV, 2.9 at 9.0 eV, 3.2 at 11.8 eV and 3.4 at 12.5 eV.", "The remaining notes are on the crystal's structure and ground state.", "Another structure of this formula, one from the Materials Project in space group C2/c, lies 29 meV per atom below the crystal.", "In rougher runs, whose k-points may differ, another magnetic order lies only 0.4 meV per Ni above the one that is given, and has a gap in r²SCAN+U that is about 0.3 eV narrower."]}, "run_times": {"this_property": ["HSE06 single point with band energies (13 atoms, 49 k-points, bands at 6 k-points, spin-polarised): 43 s on 16 vCPUs (AMD EPYC).", "r²SCAN+U single point with independent-particle optics (13 atoms, 320 k-points, 101 bands, k·p interpolation between the k-points, spin-polarised): 47 s on 16 vCPUs (AMD EPYC).", "r²SCAN+U single point with independent-particle optics (13 atoms, 320 k-points, 1 k-point for the optics, 36 empty bands, spin-polarised): 27 s on 16 vCPUs (AMD EPYC).", "Together these used 31 vCPU-minutes."]}}